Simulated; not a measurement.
{"formula": "MgTa2O6", "space_group": "P321", "property": "effective masses", "method": {"name": "r²SCAN without spin–orbit coupling or phonons, as the bare bands' conductivity masses, averaged over each edge's carriers at 300 K", "program": "The DFT code and BoltzTraP2 26.3.1", "known_error": "We have no test on bands as narrow as its holes', whose masses depend strongly on the functional, and whose real carriers often hop as small polarons, while in our tests the electrons' masses of 12 semiconductors were 8% off HSE06's."}, "notes": ["A carrier's mass is the harmonic mean over directions.", "The distance to the next band is the least at one k-point, among the states within 0.1 eV of the edge.", "Coordinates of k are in the reciprocal axes of the conventional cell.", "The remaining notes are on the crystal's structure and ground state.", "In a wide-gap oxide of Ti, V, Nb, Ta, Mo or W, the gap in r²SCAN is typically 0 to 15% below the measured edge of absorption, by our tests."], "values": {"electron_mass_mₑ": 2.3, "electron_masses_by_direction_mₑ": {"in the ab plane": 8.1, "along c": 0.96}, "electron_density_of_states_mass_mₑ": 5.2, "effective_density_of_conduction_states_at_300_K_per_cm3": 3e+20, "conduction_bottom_at": "K", "distance_to_the_next_conduction_band_eV": 0.09, "hole_mass_mₑ": 3.6, "hole_masses_by_direction_mₑ": {"in the ab plane": 9.3, "along c": 1.6}, "hole_density_of_states_mass_mₑ": 7.6, "effective_density_of_valence_states_at_300_K_per_cm3": 5.3e+20, "valence_top_at": "near k = (0.02, 0, 0.43)", "distance_to_the_next_valence_band_eV": 0.0}, "structure": {"cell": {"a": 8.681, "c": 4.549}, "sites": [["Mg", "1a", 0, 0, 0], ["Mg", "2d", "1/3", "2/3", 0.4937], ["Ta", "3e", 0.636, 0, 0], ["Ta", "3f", 0.301, 0, 0.5], ["O", "6g", 0.1017, 0.5414, 0.7379], ["O", "6g", 0.1095, 0.8793, 0.7647], ["O", "6g", 0.2109, 0.779, 0.2584]], "relaxed_in": "r²SCAN", "starting_structure": "a calculated one from the Alexandria database"}, "ground_state": {"method": "r²SCAN", "program": "dft", "energy_above_hull_meV_per_atom": 20, "magnetic_order": "none"}, "notes_on_the_results": {"notes": ["The remaining notes are on the crystal's structure and ground state.", "The crystal lies 20 meV per atom above another structure of this formula, one built by analogy with a form of CdTa₂O₆, in space group Pbcn.", "Another structure of this formula, a measured one (COD 2002433) in space group P4_2/mnm, lies 14 meV per atom below the crystal."]}, "run_times": {"this_property": ["r²SCAN single point with band energies, 5 runs (27 atoms, 36 k-points): from 14 s (bands at 31 k-points) to 67 s (bands at 320 k-points) on 16 vCPUs (AMD EPYC), summing to 4.0 min.", "r²SCAN single point with band energies, 2 runs (27 atoms, 36 k-points): 14 s (bands at 1 k-point) and 28 s (bands at 11 k-points) on 4 vCPUs (AMD EPYC).", "BoltzTraP2, band interpolation and Boltzmann transport (27 atoms, 16 bands, 464 irreducible k-points): 27 s on 4 vCPUs (AMD EPYC).", "Together these used 69 vCPU-minutes."]}}